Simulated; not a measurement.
{"formula": "RbPtUTe3", "space_group": "Cmcm", "property": "relaxed structure and formation energy", "method": {"name": "r²SCAN+rVV10", "program": "dft", "known_error": "On compounds of Pa to Cm in our tests, with or without rVV10, it missed over 50 measured formation enthalpies by 0.07 to 0.08 eV per atom and 147 volumes by 2.2% on average. Its competing phases and elements may have used any of our builds. Put on one zero, their energies agreed within 0.13 meV per atom in nine of ten, but about one magnetic run in fifty ended in another state."}, "notes": ["A learned potential took the relaxation's first steps, and DFT finished it. No distortion of lower symmetry was looked for, except any that an order of spins or orbitals brings, so the crystal may be unstable against one.", "The values with spin–orbit coupling rest on a further run, with no atom moved and the spins started along c. All the others leave it out. With Pa to Cm we haven't tested the coupling's effect on the formation energy against measurement, and it can differ much between functionals and between programs.", "The hull is built from a list of measured and predicted phases of these elements, in the same method. Most of those were relaxed by a learned potential and then loosely by DFT, which in a few left the potential's cell as it was.", "In our tests the cohesive energies of 22 transition metals missed by 0.4 eV per atom on average, and a compound carries its elements' errors in proportion.", "In our tests the cohesive energies of Th to Cm missed by up to 1 eV per atom.", "The states at the Fermi level are averaged over about 0.1 eV.", "A label such as Te1 counts that element's sites, in the structure's order.", "The formation energy is relative to bcc Rb, fcc Pt, α-U and trigonal Te.", "Our list of phases has no other structure of this formula, so none was compared.", "A partly filled 5f shell has several states in r²SCAN, and a calculation can end in one that is up to 0.1 eV per atom above the lowest, with another gap and another ranking of the magnetic orders. In our tests, r²SCAN's volumes for metals with moments on uranium ran from 4% too small to 7% too large.", "The moments on uranium are the spins alone, without the orbital moment, which opposes the spin and is usually as large or larger. The real moments on uranium, and their order, may be quite different, and in many such metals they vanish.", "Uranium has no stable isotope, so this crystal is radioactive.", "DFT can miss strong correlation in the 5f bands of uranium, so the real states at the Fermi level may be quite different.", "r²SCAN+rVV10 can give a metal moments that are too large, or that the real one lacks, and can choose the wrong order."], "caution": "Some of these results are doubtful; see the notes after them.", "values": {"formation_energy_eV_per_atom": -0.927, "energy_above_hull_meV_per_atom": 43, "cohesive_energy_eV_per_atom": 4.34, "band_gap_eV": 0.0, "states_at_fermi_level_per_eV_per_atom": 0.37, "unenhanced_sommerfeld_coefficient_mJ_per_K2_per_mol_of_atoms": 0.86, "density_g_per_cm3": 7.81, "volume_Å3_per_atom": 31.96, "magnetic_order": "antiferromagnetic", "kind_of_order_is_decided_in_this_method": false, "net_moment_μB_per_formula_unit": 0.0, "formation_energy_with_spin_orbit_eV_per_atom": -0.916, "band_gap_with_spin_orbit_eV": 0.0, "states_at_fermi_level_with_spin_orbit_per_eV_per_atom": 0.42, "dimensions_of_bonding": 3, "is_polar": false, "nearest_neighbours_Å": {"Pt–Te": 2.64, "U–Te": 3.01, "Rb–Te": 3.59}, "neighbours": {"Rb": "8 Te (4 at 3.59, 2 at 3.63 and 2 at 3.96 Å)", "Pt": "4 Te (2 at 2.64 and 2 at 2.70 Å) and 4 U at 3.50 Å [PtTe₄ tetrahedron, angles 103 to 113°]", "U": "6 Te (2 at 3.01 and 4 at 3.07 Å) and 4 Pt at 3.50 Å [UTe₆ octahedron, angles 85 to 95°]", "Te1": "2 Pt at 2.64 Å (103° apart), 2 U at 3.01 Å and 2 Rb at 3.63 Å", "Te2": "1 Pt at 2.70 Å, 2 U at 3.07 Å and 3 Rb (2 at 3.59 and 1 at 3.96 Å)"}, "lowest_mixture_of_other_formulas": [{"formula": "RbUTe2", "space_group": "R-3m", "share_of_atoms": 0.476, "formation_energy_eV_per_atom": -1.246, "structure_is_from": "Alexandria"}, {"formula": "PtTe2", "space_group": "P-3m1", "share_of_atoms": 0.286, "formation_energy_eV_per_atom": -0.427, "structure_is_from": "the Materials Project"}, {"formula": "Rb2UTe3", "space_group": "C2/m", "share_of_atoms": 0.143, "formation_energy_eV_per_atom": -1.212, "structure_is_from": "the Materials Project"}, {"formula": "UPt3", "space_group": "P6_3/mmc", "share_of_atoms": 0.095, "formation_energy_eV_per_atom": -0.86}], "energy_above_that_mixture_meV_per_atom": 43}, "structure": {"cell": {"a": 4.142, "b": 16.649, "c": 11.123}, "sites": [["Rb", "4c", 0, 0.252, 0.25], ["Pt", "4c", 0, 0.5298, 0.25], ["U", "4a", 0, 0, 0], ["Te", "4c", 0, 0.9311, 0.25], ["Te", "8f", 0, 0.3699, 0.5594]], "relaxed_in": "r²SCAN+rVV10", "before_relaxation": {"source": "a calculated one from the Alexandria database", "space_group": "Cmcm", "cell": {"a": 4.22, "b": 17.088, "c": 11.028}, "sites": [["Rb", "4c", 0, 0.2478, 0.25], ["Pt", "4c", 0, 0.5265, 0.25], ["U", "4a", 0, 0, 0], ["Te", "4c", 0, 0.9301, 0.25], ["Te", "8f", 0, 0.3761, 0.557]]}}, "notes_on_the_results": {"notes": ["Through its 4 Te, Pt shares edges with 4 U, and corners with 2 Pt (Pt–Te–Pt 103°). Through its 6 Te, U shares edges with 4 Pt and 2 U, and corners with 2 U (U–Te–U 135°). That count leaves out Rb.", "The magnetic order is undecided, since the lowest states are too close to rank with confidence."]}, "run_times": {"relaxation_and_ground_state": ["The learned potential PET-OMat, first guess at the structure, which DFT may not use (12 atoms): 10 s on 4 vCPUs (AMD EPYC).", "r²SCAN+rVV10 single point, 2 runs (12 atoms): 23 s (120 k-points, light settings) and 36 s (48 k-points, spin-polarised) on 4 vCPUs (Intel Xeon).", "r²SCAN+rVV10 single point, 16 runs (spin-polarised): from 17 s (12 atoms, 160 k-points, light settings) to 2.1 min (24 atoms, 90 k-points, light settings) on 16 vCPUs (Intel Xeon), summing to 15 min.", "r²SCAN+rVV10 relaxation (12 atoms, 120 k-points, spin-polarised, 9 steps): 9.2 min on 16 vCPUs (Intel Xeon).", "r²SCAN+rVV10 single point with band energies (24 atoms, 144 k-points, bands at 84 k-points, spin-polarised): 6.2 min on 16 vCPUs (Intel Xeon).", "r²SCAN+rVV10 single point with density of states (24 atoms, 32 k-points, 256-point k-mesh for the density of states, spin-polarised): 1.7 min on 16 vCPUs (Intel Xeon).", "r²SCAN+rVV10+SOC single point with density of states (24 atoms, 32 k-points, 256-point k-mesh for the density of states): 5.8 min on 16 vCPUs (Intel Xeon).", "Together these used 10 vCPU-hours."]}}